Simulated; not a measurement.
{"material": "amorphous Al₀.₉In₀.₁O₁.₅ on GaN", "family": "amorphous insulators on GaN and silicon carbide", "design": {"channel": "GaN", "host": "Al", "guest": "In", "share": 0.1, "nitrogen": 0}, "what": "one periodic stack of amorphous Al₀.₉In₀.₁O₁.₅ and GaN(0001), with two interfaces", "formula": "Al45Ga120In5H18N120O84", "method": "Quenched from the melt with the learned potential PET-MAD, and partly relaxed in r²SCAN with the channel's inner planes held. The barriers use this stack's line-up, HSE06 edges for the channel, and dielectric-dependent PBE0 edges for the vibrating glass. The channel is two mirrored halves, whose backs are capped with hydrogen and face each other across a gap.", "check_against_measurements": {"summary": "Barriers for holes were compared with 18 photoemission values from three groups, mostly of simple oxides on GaN. A change of insulator within one group's values was 0.63 eV off, against 1.03 eV for predicting no change, but among the metal oxides alone it was hardly better than predicting no change. Barriers for electrons failed the same check (1.6 eV off, no better than no change), and oxynitrides, the interface's own dipole and the other properties are unchecked.", "properties": {"barrier for holes": {"bar": "missed, with an error in a change of 0.63 eV, where 0.5 was allowed and predicting no change gives 1.03", "least_change_taken_as_resolved": "0.65 eV"}}, "failed": {"barrier for electrons": "an error in a change of 1.63 eV, against a bar of 0.50 and 1.60 for predicting no change"}}, "known_limit": "Against 12 measured cases on GaN and SiC, ten of this method's conduction edges were within about 0.8 eV, as often high as low. MgO's was about 3 eV too low, and that of an oxide of Al and Ti 1.5 eV too high. So a change in the barrier for electrons between insulators was no better than predicting none.", "caveats": ["By our own rule, a cell is partly crystallised if its cations' strongest Bragg peak is over half a perfect crystal's. Glassy ones have 0.15 to 0.4 of it, and some lie between.", "The hybrid's gaps of these glasses can miss those of real films by about 2 eV either way. Silica's is 9.9 eV against a measured 8.9 (Afanas'ev and Stesmans, 2000), and MgO's barriers on GaN are 2.3 eV for holes and 0.1 for electrons, against a measured 1.2 and 2.8 (Supardan and colleagues, 2019)."], "against_photoemission": "This very pair wasn't compared. In the check's Al₂O₃ on GaN, the insulator's conduction edge over the channel's valence edge is 0.13 eV above the median of 3 series of measurements (whose values span 0.8 eV), and the barrier for holes is within 0.1 eV of the median of 2 series of measurements (whose values span 0.8 eV). This design may miss by another amount.", "quench_ps": 13.8, "partly_crystallised": false, "strongest_bragg_peak_of_the_cations": 0.179, "barriers_ev": {"electrons": 0.978, "holes": 1.921}, "r2scan_gap_at_one_k_point_ev": 2.212, "largest_force_left_ev_angstrom": 0.074, "structure_from_learned_potential": {"lattice_angstrom": [[9.567, 5.524, 0.0], [-9.567, 5.524, 0.0], [0.0, 0.0, 45.413]], "sites_fractional": [["Ga", 0.0039, 0.5035, 0.6169], ["Ga", 0.1767, 0.8338, 0.6199], ["Ga", 0.0054, 0.0009, 0.618], ["Ga", 0.1682, 0.3306, 0.618], ["Ga", 0.3304, 0.6598, 0.6202], ["Ga", 0.3369, 0.171, 0.6173], ["Ga", 0.5019, 0.5027, 0.6191], ["Ga", 0.6719, 0.8369, 0.6166], ["Ga", 0.5057, 0.005, 0.6164], ["Ga", 0.6732, 0.3384, 0.6168], ["Ga", 0.8369, 0.6688, 0.6159], ["Ga", 0.8389, 0.1664, 0.6143], ["N", 0.1723, 0.6695, 0.6036], ["N", 0.3373, 0.0032, 0.6038], ["N", 0.1705, 0.1671, 0.6032], ["N", 0.3351, 0.499, 0.6039], ["N", 0.4994, 0.832, 0.6059], ["N", 0.5049, 0.3371, 0.6045], ["N", 0.6693, 0.6691, 0.6032], ["N", 0.8374, 0.9993, 0.6019], ["N", 0.6715, 0.1706, 0.6026], ["N", 0.8365, 0.5028, 0.6023], ["N", 0.0088, 0.8338, 0.605], ["N", 0.0042, 0.336, 0.6034], ["Ga", 0.1679, 0.6677, 0.5609], ["Ga", 0.3331, 0.0001, 0.5608], ["Ga", 0.167, 0.1669, 0.5606], ["Ga", 0.3337, 0.5001, 0.5612], ["Ga", 0.4992, 0.8323, 0.5614], ["Ga", 0.5006, 0.3342, 0.561], ["Ga", 0.6665, 0.6664, 0.5605], ["Ga", 0.834, 0.9994, 0.5598], ["Ga", 0.6671, 0.1674, 0.56], ["Ga", 0.8338, 0.5002, 0.56], ["Ga", 0.002, 0.8337, 0.5612], ["Ga", 0.0013, 0.3343, 0.5604], ["N", 0.0, 0.5, 0.5465], ["N", 0.1667, 0.8333, 0.5465], ["N", 0.0, 0.0, 0.5465], ["N", 0.1667, 0.3333, 0.5465], ["N", 0.3333, 0.6667, 0.5465], ["N", 0.3333, 0.1667, 0.5465], ["N", 0.5, 0.5, 0.5465], ["N", 0.6667, 0.8333, 0.5465], ["N", 0.5, 0.0, 0.5465], ["N", 0.6667, 0.3333, 0.5465], ["N", 0.8333, 0.6667, 0.5465], ["N", 0.8333, 0.1667, 0.5465], ["Ga", 0.0, 0.5, 0.5034], ["Ga", 0.1667, 0.8333, 0.5034], ["Ga", 0.0, 0.0, 0.5034], ["Ga", 0.1667, 0.3333, 0.5034], ["Ga", 0.3333, 0.6667, 0.5034], ["Ga", 0.3333, 0.1667, 0.5034], ["Ga", 0.5, 0.5, 0.5034], ["Ga", 0.6667, 0.8333, 0.5034], ["Ga", 0.5, 0.0, 0.5034], ["Ga", 0.6667, 0.3333, 0.5034], ["Ga", 0.8333, 0.6667, 0.5034], ["Ga", 0.8333, 0.1667, 0.5034], ["N", 0.1667, 0.6667, 0.4894], ["N", 0.3333, 1.0, 0.4894], ["N", 0.1667, 0.1667, 0.4894], ["N", 0.3333, 0.5, 0.4894], ["N", 0.5, 0.8333, 0.4894], ["N", 0.5, 0.3333, 0.4894], ["N", 0.6667, 0.6667, 0.4894], ["N", 0.8333, 1.0, 0.4894], ["N", 0.6667, 0.1667, 0.4894], ["N", 0.8333, 0.5, 0.4894], ["N", 0.0, 0.8333, 0.4894], ["N", 1.0, 0.3333, 0.4894], ["Ga", 0.1667, 0.6667, 0.4463], ["Ga", 0.3333, 1.0, 0.4463], ["Ga", 0.1667, 0.1667, 0.4463], ["Ga", 0.3333, 0.5, 0.4463], ["Ga", 0.5, 0.8333, 0.4463], ["Ga", 0.5, 0.3333, 0.4463], ["Ga", 0.6667, 0.6667, 0.4463], ["Ga", 0.8333, 1.0, 0.4463], ["Ga", 0.6667, 0.1667, 0.4463], ["Ga", 0.8333, 0.5, 0.4463], ["Ga", 0.0, 0.8333, 0.4463], ["Ga", 1.0, 0.3333, 0.4463], ["N", 0.0, 0.5, 0.4322], ["N", 0.1667, 0.8333, 0.4322], ["N", 0.0, 0.0, 0.4322], ["N", 0.1667, 0.3333, 0.4322], ["N", 0.3333, 0.6667, 0.4322], ["N", 0.3333, 0.1667, 0.4322], ["N", 0.5, 0.5, 0.4322], ["N", 0.6667, 0.8333, 0.4322], ["N", 0.5, 0.0, 0.4322], ["N", 0.6667, 0.3333, 0.4322], ["N", 0.8333, 0.6667, 0.4322], ["N", 0.8333, 0.1667, 0.4322], ["Ga", 0.0, 0.5, 0.3891], ["Ga", 0.1667, 0.8333, 0.3891], ["Ga", 0.0, 0.0, 0.3891], ["Ga", 0.1667, 0.3333, 0.3891], ["Ga", 0.3333, 0.6667, 0.3891], ["Ga", 0.3333, 0.1667, 0.3891], ["Ga", 0.5, 0.5, 0.3891], ["Ga", 0.6667, 0.8333, 0.3891], ["Ga", 0.5, 0.0, 0.3891], ["Ga", 0.6667, 0.3333, 0.3891], ["Ga", 0.8333, 0.6667, 0.3891], ["Ga", 0.8333, 0.1667, 0.3891], ["N", 0.1667, 0.6667, 0.375], ["N", 0.3333, 1.0, 0.375], ["N", 0.1667, 0.1667, 0.375], ["N", 0.3333, 0.5, 0.375], ["N", 0.5, 0.8333, 0.375], ["N", 0.5, 0.3333, 0.375], ["N", 0.6667, 0.6667, 0.375], ["N", 0.8333, 1.0, 0.375], ["N", 0.6667, 0.1667, 0.375], ["N", 0.8333, 0.5, 0.375], ["N", 0.0, 0.8333, 0.375], ["N", 1.0, 0.3333, 0.375], ["H", 0.3333, 1.0, 0.3525], ["H", 0.1667, 0.1667, 0.3525], ["H", 0.3333, 0.5, 0.3525], ["H", 0.5, 0.8333, 0.3525], ["H", 0.6667, 0.6667, 0.3525], ["H", 0.6667, 0.1667, 0.3525], ["H", 0.8333, 0.5, 0.3525], ["H", 0.0, 0.8333, 0.3525], ["H", 1.0, 0.3333, 0.3525], ["Ga", 0.0023, 0.5115, 0.9984], ["Ga", 0.1615, 0.8277, 0.9985], ["Ga", 0.0012, 0.0, 0.0004], ["Ga", 0.1605, 0.3269, 0.0003], ["Ga", 0.3196, 0.6584, 0.9979], ["Ga", 0.3304, 0.1635, 0.0], ["Ga", 0.4973, 0.4998, 0.9988], ["Ga", 0.6692, 0.8297, 0.0019], ["Ga", 0.5003, 0.9989, 0.0021], ["Ga", 0.6703, 0.3351, 0.0006], ["Ga", 0.8478, 0.6664, 0.9971], ["Ga", 0.8379, 0.1713, 0.0016], ["N", 0.169, 0.6682, 0.016], ["N", 0.3337, 0.9999, 0.0145], ["N", 0.1667, 0.165, 0.0143], ["N", 0.3303, 0.4975, 0.0123], ["N", 0.4961, 0.8261, 0.0121], ["N", 0.4993, 0.3324, 0.0126], ["N", 0.6686, 0.6625, 0.0132], ["N", 0.8345, 0.001, 0.0145], ["N", 0.6673, 0.1678, 0.0147], ["N", 0.8325, 0.4995, 0.0146], ["N", 0.0002, 0.8359, 0.0142], ["N", 0.0019, 0.3346, 0.0154], ["Ga", 0.1668, 0.6667, 0.0575], ["Ga", 0.3325, 0.9995, 0.0571], ["Ga", 0.1665, 0.1665, 0.0573], ["Ga", 0.333, 0.5002, 0.0563], ["Ga", 0.4985, 0.8313, 0.0566], ["Ga", 0.5, 0.3333, 0.0565], ["Ga", 0.6676, 0.6654, 0.0564], ["Ga", 0.8342, 0.0007, 0.0574], ["Ga", 0.6673, 0.1675, 0.0576], ["Ga", 0.8343, 0.5009, 0.057], ["Ga", 0.9999, 0.8329, 0.0569], ["Ga", 0.0006, 0.3343, 0.0573], ["N", 0.0, 0.5, 0.0713], ["N", 0.1667, 0.8333, 0.0713], ["N", 0.0, 0.0, 0.0713], ["N", 0.1667, 0.3333, 0.0713], ["N", 0.3333, 0.6667, 0.0713], ["N", 0.3333, 0.1667, 0.0713], ["N", 0.5, 0.5, 0.0713], ["N", 0.6667, 0.8333, 0.0713], ["N", 0.5, 0.0, 0.0713], ["N", 0.6667, 0.3333, 0.0713], ["N", 0.8333, 0.6667, 0.0713], ["N", 0.8333, 0.1667, 0.0713], ["Ga", 0.0, 0.5, 0.1144], ["Ga", 0.1667, 0.8333, 0.1144], ["Ga", 0.0, 0.0, 0.1144], ["Ga", 0.1667, 0.3333, 0.1144], ["Ga", 0.3333, 0.6667, 0.1144], ["Ga", 0.3333, 0.1667, 0.1144], ["Ga", 0.5, 0.5, 0.1144], ["Ga", 0.6667, 0.8333, 0.1144], ["Ga", 0.5, 0.0, 0.1144], ["Ga", 0.6667, 0.3333, 0.1144], ["Ga", 0.8333, 0.6667, 0.1144], ["Ga", 0.8333, 0.1667, 0.1144], ["N", 0.1667, 0.6667, 0.1285], ["N", 0.3333, 1.0, 0.1285], ["N", 0.1667, 0.1667, 0.1285], ["N", 0.3333, 0.5, 0.1285], ["N", 0.5, 0.8333, 0.1285], ["N", 0.5, 0.3333, 0.1285], ["N", 0.6667, 0.6667, 0.1285], ["N", 0.8333, 1.0, 0.1285], ["N", 0.6667, 0.1667, 0.1285], ["N", 0.8333, 0.5, 0.1285], ["N", 0.0, 0.8333, 0.1285], ["N", 1.0, 0.3333, 0.1285], ["Ga", 0.1667, 0.6667, 0.1716], ["Ga", 0.3333, 1.0, 0.1716], ["Ga", 0.1667, 0.1667, 0.1716], ["Ga", 0.3333, 0.5, 0.1716], ["Ga", 0.5, 0.8333, 0.1716], ["Ga", 0.5, 0.3333, 0.1716], ["Ga", 0.6667, 0.6667, 0.1716], ["Ga", 0.8333, 1.0, 0.1716], ["Ga", 0.6667, 0.1667, 0.1716], ["Ga", 0.8333, 0.5, 0.1716], ["Ga", 0.0, 0.8333, 0.1716], ["Ga", 1.0, 0.3333, 0.1716], ["N", 0.0, 0.5, 0.1857], ["N", 0.1667, 0.8333, 0.1857], ["N", 0.0, 0.0, 0.1857], ["N", 0.1667, 0.3333, 0.1857], ["N", 0.3333, 0.6667, 0.1857], ["N", 0.3333, 0.1667, 0.1857], ["N", 0.5, 0.5, 0.1857], ["N", 0.6667, 0.8333, 0.1857], ["N", 0.5, 0.0, 0.1857], ["N", 0.6667, 0.3333, 0.1857], ["N", 0.8333, 0.6667, 0.1857], ["N", 0.8333, 0.1667, 0.1857], ["Ga", 0.0, 0.5, 0.2288], ["Ga", 0.1667, 0.8333, 0.2288], ["Ga", 0.0, 0.0, 0.2288], ["Ga", 0.1667, 0.3333, 0.2288], ["Ga", 0.3333, 0.6667, 0.2288], ["Ga", 0.3333, 0.1667, 0.2288], ["Ga", 0.5, 0.5, 0.2288], ["Ga", 0.6667, 0.8333, 0.2288], ["Ga", 0.5, 0.0, 0.2288], ["Ga", 0.6667, 0.3333, 0.2288], ["Ga", 0.8333, 0.6667, 0.2288], ["Ga", 0.8333, 0.1667, 0.2288], ["N", 0.1667, 0.6667, 0.2429], ["N", 0.3333, 1.0, 0.2429], ["N", 0.1667, 0.1667, 0.2429], ["N", 0.3333, 0.5, 0.2429], ["N", 0.5, 0.8333, 0.2429], ["N", 0.5, 0.3333, 0.2429], ["N", 0.6667, 0.6667, 0.2429], ["N", 0.8333, 1.0, 0.2429], ["N", 0.6667, 0.1667, 0.2429], ["N", 0.8333, 0.5, 0.2429], ["N", 0.0, 0.8333, 0.2429], ["N", 1.0, 0.3333, 0.2429], ["H", 0.3333, 1.0, 0.2653], ["H", 0.1667, 0.1667, 0.2653], ["H", 0.3333, 0.5, 0.2653], ["H", 0.5, 0.8333, 0.2653], ["H", 0.6667, 0.6667, 0.2653], ["H", 0.6667, 0.1667, 0.2653], ["H", 0.8333, 0.5, 0.2653], ["H", 0.0, 0.8333, 0.2653], ["H", 1.0, 0.3333, 0.2653], ["Al", 0.1818, 0.9327, 0.7292], ["Al", 0.1683, 0.0753, 0.7848], ["Al", 0.3821, 0.0365, 0.9454], ["O", 0.2404, 0.5397, 0.7673], ["O", 0.5943, 0.9918, 0.8083], ["O", 0.8542, 0.1952, 0.7575], ["O", 0.9744, 0.8557, 0.7363], ["O", 0.7394, 0.589, 0.7576], ["O", 0.9715, 0.7548, 0.863], ["O", 0.1539, 0.5171, 0.8573], ["O", 0.311, 0.2772, 0.9126], ["O", 0.8768, 0.5689, 0.7092], ["O", 0.5175, 0.527, 0.6589], ["Al", 0.5538, 0.4349, 0.755], ["Al", 0.7414, 0.0735, 0.7311], ["Al", 0.8491, 0.3179, 0.8847], ["Al", 0.6039, 0.4055, 0.8747], ["O", 0.1639, 0.2561, 0.8583], ["O", 0.114, 0.5226, 0.7073], ["O", 0.034, 0.9288, 0.8051], ["Al", 0.2693, 0.1954, 0.878], ["O", 0.418, 0.6985, 0.7156], ["Al", 0.4665, 0.9088, 0.8381], ["In", 0.1031, 0.8019, 0.8236], ["Al", 0.8411, 0.8415, 0.9454], ["O", 0.6556, 0.953, 0.9102], ["O", 0.7084, 0.2151, 0.9099], ["O", 0.2828, 0.2128, 0.805], ["Al", 0.4186, 0.3487, 0.8216], ["O", 0.4933, 0.56, 0.7473], ["O", 0.2518, 0.8802, 0.96], ["O", 0.703, 0.3689, 0.9584], ["O", 0.3092, 0.1411, 0.9584], ["O", 0.9981, 0.5221, 0.6564], ["Al", 0.1194, 0.4296, 0.9407], ["Al", 0.8468, 0.0046, 0.6709], ["Al", 0.6712, 0.6707, 0.6702], ["O", 0.1619, 0.3199, 0.658], ["O", 0.6637, 0.5566, 0.8522], ["O", 0.1868, 0.0017, 0.8833], ["O", 0.4068, 0.7342, 0.8217], ["Al", 0.5776, 0.0463, 0.8931], ["O", 0.4399, 0.2861, 0.8582], ["O", 0.8283, 0.8268, 0.9066], ["O", 0.6481, 0.8952, 0.7479], ["O", 0.8078, 0.1294, 0.6545], ["Al", 0.4217, 0.4705, 0.9193], ["O", 0.2367, 0.6158, 0.9588], ["O", 0.7152, 0.3447, 0.658], ["O", 0.3633, 0.0125, 0.711], ["O", 0.9772, 0.4216, 0.963], ["Al", 0.1825, 0.4588, 0.6799], ["Al", 0.324, 0.534, 0.7368], ["O", 0.3467, 0.1666, 0.6586], ["O", 0.7165, 0.1774, 0.7063], ["O", 0.879, 0.2097, 0.8608], ["O", 0.6994, 0.8375, 0.6579], ["O", 0.0598, 0.3559, 0.8065], ["O", 0.5256, 0.0182, 0.9602], ["O", 0.8072, 0.6391, 0.657], ["O", 0.2576, 0.4071, 0.7092], ["O", 0.2977, 0.9082, 0.8427], ["Al", 0.8356, 0.6887, 0.7278], ["O", 0.8604, 0.0682, 0.8105], ["O", 0.0528, 0.1198, 0.7641], ["O", 0.7448, 0.7493, 0.8071], ["O", 0.6091, 0.3088, 0.7612], ["O", 0.2897, 0.6194, 0.6599], ["In", 0.5501, 0.6646, 0.8324], ["Al", 0.9945, 0.1508, 0.8727], ["Al", 0.2862, 0.6793, 0.7908], ["Al", 0.2863, 0.9061, 0.8837], ["O", 0.0414, 0.0979, 0.9061], ["O", 0.1397, 0.7533, 0.7269], ["Al", 0.7483, 0.277, 0.7672], ["In", 0.2717, 0.7406, 0.6948], ["Al", 0.6925, 0.1808, 0.6702], ["O", 0.8623, 0.0314, 0.71], ["O", 0.8684, 0.5702, 0.8151], ["O", 0.2728, 0.037, 0.7608], ["Al", 0.9674, 0.4663, 0.8004], ["O", 0.2627, 0.4796, 0.9164], ["O", 0.7978, 0.2901, 0.8063], ["O", 0.7006, 0.8627, 0.9605], ["O", 0.1419, 0.2932, 0.959], ["O", 0.5884, 0.4542, 0.9098], ["O", 0.5888, 0.0912, 0.7534], ["Al", 0.0163, 0.5649, 0.731], ["O", 0.0199, 0.6739, 0.9705], ["O", 0.7828, 0.4269, 0.8713], ["Al", 0.1577, 0.714, 0.945], ["Al", 0.7374, 0.5925, 0.7963], ["O", 0.5236, 0.0515, 0.6571], ["Al", 0.7454, 0.1305, 0.8284], ["Al", 0.4589, 0.1486, 0.743], ["O", 0.5078, 0.6435, 0.8975], ["Al", 0.9694, 0.1982, 0.7848], ["O", 0.4205, 0.0406, 0.9076], ["Al", 0.6682, 0.9958, 0.9476], ["Al", 0.824, 0.3084, 0.9422], ["Al", 0.9985, 0.0258, 0.7296], ["Al", 0.5792, 0.7299, 0.7306], ["O", 0.9712, 0.3725, 0.9131], ["O", 0.9482, 0.9882, 0.8564], ["O", 0.9198, 0.4595, 0.7618], ["O", 0.4989, 0.4887, 0.9572], ["O", 0.8057, 0.1544, 0.9604], ["Al", 0.9944, 0.9115, 0.8845], ["O", 0.4318, 0.856, 0.8774], ["O", 0.1184, 0.6416, 0.8037], ["Al", 0.1612, 0.1618, 0.9384], ["O", 0.4403, 0.2952, 0.7276], ["In", 0.3, 0.6395, 0.8875], ["In", 0.2968, 0.2604, 0.6929], ["Al", 0.1848, 0.4042, 0.8368], ["Al", 0.6576, 0.4944, 0.9453], ["Al", 0.6618, 0.8091, 0.892], ["O", 0.2385, 0.8605, 0.6601], ["O", 0.6804, 0.847, 0.8542], ["O", 0.9889, 0.0029, 0.657], ["Al", 0.8643, 0.9167, 0.8226], ["O", 0.7047, 0.7101, 0.7084], ["O", 0.3676, 0.4719, 0.831], ["Al", 0.3657, 0.0288, 0.6725], ["O", 0.5576, 0.4562, 0.7972], ["O", 0.1513, 0.0658, 0.7104], ["O", 0.6054, 0.0869, 0.8555], ["O", 0.3659, 0.8286, 0.7699], ["O", 0.1898, 0.7467, 0.9065], ["Al", 0.8514, 0.5147, 0.6716], ["Al", 0.5396, 0.9364, 0.7725], ["O", 0.7863, 0.6666, 0.957], ["O", 0.0033, 0.9852, 0.9585], ["Al", 0.8376, 0.5894, 0.8528]]}, "structure_after_r2scan": {"lattice_angstrom": [[9.567, 5.524, 0.0], [-9.567, 5.524, 0.0], [0.0, 0.0, 45.413]], "sites_fractional": [["Ga", 0.0017, 0.5015, 0.6172], ["Ga", 0.1745, 0.8332, 0.6199], ["Ga", 0.0033, 0.0006, 0.6182], ["Ga", 0.1661, 0.3305, 0.6182], ["Ga", 0.3282, 0.6592, 0.6206], ["Ga", 0.3349, 0.1705, 0.6173], ["Ga", 0.4999, 0.5018, 0.6192], ["Ga", 0.6697, 0.8362, 0.6166], ["Ga", 0.5033, 0.0041, 0.6164], ["Ga", 0.671, 0.3377, 0.6169], ["Ga", 0.8352, 0.6681, 0.616], ["Ga", 0.8369, 0.1657, 0.6145], ["N", 0.1697, 0.6683, 0.6039], ["N", 0.3353, 0.0026, 0.6038], ["N", 0.1687, 0.1667, 0.6034], ["N", 0.3336, 0.499, 0.6041], ["N", 0.4975, 0.8314, 0.6059], ["N", 0.5033, 0.3365, 0.6045], ["N", 0.6678, 0.6686, 0.6033], ["N", 0.8353, 0.9988, 0.602], ["N", 0.6696, 0.1701, 0.6028], ["N", 0.8349, 0.5021, 0.6026], ["N", 0.0068, 0.8334, 0.6051], ["N", 0.0019, 0.3347, 0.6033], ["Ga", 0.1675, 0.6675, 0.5612], ["Ga", 0.3328, 0.0001, 0.5608], ["Ga", 0.1668, 0.1669, 0.5607], ["Ga", 0.3334, 0.5001, 0.5613], ["Ga", 0.4988, 0.8321, 0.5614], ["Ga", 0.5004, 0.3342, 0.561], ["Ga", 0.6664, 0.6664, 0.5605], ["Ga", 0.8338, 0.9994, 0.5598], ["Ga", 0.667, 0.1674, 0.56], ["Ga", 0.8338, 0.5002, 0.5601], ["Ga", 0.0018, 0.8337, 0.5613], ["Ga", 0.0011, 0.3342, 0.5605], ["N", 0.0, 0.5, 0.5465], ["N", 0.1667, 0.8333, 0.5465], ["N", 0.0, 0.0, 0.5465], ["N", 0.1667, 0.3333, 0.5465], ["N", 0.3333, 0.6667, 0.5465], ["N", 0.3333, 0.1667, 0.5465], ["N", 0.5, 0.5, 0.5465], ["N", 0.6667, 0.8333, 0.5465], ["N", 0.5, 0.0, 0.5465], ["N", 0.6667, 0.3333, 0.5465], ["N", 0.8333, 0.6667, 0.5465], ["N", 0.8333, 0.1667, 0.5465], ["Ga", 0.0, 0.5, 0.5034], ["Ga", 0.1667, 0.8333, 0.5034], ["Ga", 0.0, 0.0, 0.5034], ["Ga", 0.1667, 0.3333, 0.5034], ["Ga", 0.3333, 0.6667, 0.5034], ["Ga", 0.3333, 0.1667, 0.5034], ["Ga", 0.5, 0.5, 0.5034], ["Ga", 0.6667, 0.8333, 0.5034], ["Ga", 0.5, 0.0, 0.5034], ["Ga", 0.6667, 0.3333, 0.5034], ["Ga", 0.8333, 0.6667, 0.5034], ["Ga", 0.8333, 0.1667, 0.5034], ["N", 0.1667, 0.6667, 0.4894], ["N", 0.3333, 1.0, 0.4894], ["N", 0.1667, 0.1667, 0.4894], ["N", 0.3333, 0.5, 0.4894], ["N", 0.5, 0.8333, 0.4894], ["N", 0.5, 0.3333, 0.4894], ["N", 0.6667, 0.6667, 0.4894], ["N", 0.8333, 1.0, 0.4894], ["N", 0.6667, 0.1667, 0.4894], ["N", 0.8333, 0.5, 0.4894], ["N", 0.0, 0.8333, 0.4894], ["N", 1.0, 0.3333, 0.4894], ["Ga", 0.1667, 0.6667, 0.4463], ["Ga", 0.3333, 1.0, 0.4463], ["Ga", 0.1667, 0.1667, 0.4463], ["Ga", 0.3333, 0.5, 0.4463], ["Ga", 0.5, 0.8333, 0.4463], ["Ga", 0.5, 0.3333, 0.4463], ["Ga", 0.6667, 0.6667, 0.4463], ["Ga", 0.8333, 1.0, 0.4463], ["Ga", 0.6667, 0.1667, 0.4463], ["Ga", 0.8333, 0.5, 0.4463], ["Ga", 0.0, 0.8333, 0.4463], ["Ga", 1.0, 0.3333, 0.4463], ["N", 0.0, 0.5, 0.4322], ["N", 0.1667, 0.8333, 0.4322], ["N", 0.0, 0.0, 0.4322], ["N", 0.1667, 0.3333, 0.4322], ["N", 0.3333, 0.6667, 0.4322], ["N", 0.3333, 0.1667, 0.4322], ["N", 0.5, 0.5, 0.4322], ["N", 0.6667, 0.8333, 0.4322], ["N", 0.5, 0.0, 0.4322], ["N", 0.6667, 0.3333, 0.4322], ["N", 0.8333, 0.6667, 0.4322], ["N", 0.8333, 0.1667, 0.4322], ["Ga", 0.0, 0.5, 0.3891], ["Ga", 0.1667, 0.8333, 0.3891], ["Ga", 0.0, 0.0, 0.3891], ["Ga", 0.1667, 0.3333, 0.3891], ["Ga", 0.3333, 0.6667, 0.3891], ["Ga", 0.3333, 0.1667, 0.3891], ["Ga", 0.5, 0.5, 0.3891], ["Ga", 0.6667, 0.8333, 0.3891], ["Ga", 0.5, 0.0, 0.3891], ["Ga", 0.6667, 0.3333, 0.3891], ["Ga", 0.8333, 0.6667, 0.3891], ["Ga", 0.8333, 0.1667, 0.3891], ["N", 0.1667, 0.6667, 0.375], ["N", 0.3333, 1.0, 0.375], ["N", 0.1667, 0.1667, 0.375], ["N", 0.3333, 0.5, 0.375], ["N", 0.5, 0.8333, 0.375], ["N", 0.5, 0.3333, 0.375], ["N", 0.6667, 0.6667, 0.375], ["N", 0.8333, 1.0, 0.375], ["N", 0.6667, 0.1667, 0.375], ["N", 0.8333, 0.5, 0.375], ["N", 0.0, 0.8333, 0.375], ["N", 1.0, 0.3333, 0.375], ["H", 0.3333, 1.0, 0.3525], ["H", 0.1667, 0.1667, 0.3525], ["H", 0.3333, 0.5, 0.3525], ["H", 0.5, 0.8333, 0.3525], ["H", 0.6667, 0.6667, 0.3525], ["H", 0.6667, 0.1667, 0.3525], ["H", 0.8333, 0.5, 0.3525], ["H", 0.0, 0.8333, 0.3525], ["H", 1.0, 0.3333, 0.3525], ["Ga", 0.9992, 0.5107, 0.9985], ["Ga", 0.1593, 0.8273, 0.9987], ["Ga", 0.9985, 0.9991, 0.0002], ["Ga", 0.1579, 0.3258, 0.0003], ["Ga", 0.3166, 0.6574, 0.9978], ["Ga", 0.3275, 0.1631, 0.0], ["Ga", 0.495, 0.4997, 0.999], ["Ga", 0.6667, 0.8294, 0.0021], ["Ga", 0.4975, 0.9991, 0.0024], ["Ga", 0.6677, 0.3347, 0.0008], ["Ga", 0.8476, 0.6657, 0.9965], ["Ga", 0.8358, 0.1711, 0.0016], ["N", 0.1666, 0.6678, 0.016], ["N", 0.3315, 0.9999, 0.0146], ["N", 0.164, 0.1641, 0.0143], ["N", 0.3278, 0.4968, 0.0123], ["N", 0.4937, 0.8261, 0.0121], ["N", 0.4969, 0.3318, 0.0127], ["N", 0.6669, 0.6625, 0.0132], ["N", 0.8327, 0.001, 0.0146], ["N", 0.6654, 0.1677, 0.0148], ["N", 0.8301, 0.4989, 0.0147], ["N", 0.9983, 0.8356, 0.0143], ["N", 0.0001, 0.3341, 0.0154], ["Ga", 0.1665, 0.6667, 0.0575], ["Ga", 0.3322, 0.9996, 0.0571], ["Ga", 0.1661, 0.1663, 0.0573], ["Ga", 0.3325, 0.5001, 0.0563], ["Ga", 0.498, 0.8312, 0.0566], ["Ga", 0.4997, 0.3331, 0.0566], ["Ga", 0.6676, 0.6654, 0.0563], ["Ga", 0.8342, 0.0008, 0.0574], ["Ga", 0.6671, 0.1676, 0.0576], ["Ga", 0.834, 0.5009, 0.0571], ["Ga", 0.9995, 0.8328, 0.0569], ["Ga", 0.0004, 0.3342, 0.0573], ["N", 0.0, 0.5, 0.0713], ["N", 0.1667, 0.8333, 0.0713], ["N", 0.0, 0.0, 0.0713], ["N", 0.1667, 0.3333, 0.0713], ["N", 0.3333, 0.6667, 0.0713], ["N", 0.3333, 0.1667, 0.0713], ["N", 0.5, 0.5, 0.0713], ["N", 0.6667, 0.8333, 0.0713], ["N", 0.5, 0.0, 0.0713], ["N", 0.6667, 0.3333, 0.0713], ["N", 0.8333, 0.6667, 0.0713], ["N", 0.8333, 0.1667, 0.0713], ["Ga", 0.0, 0.5, 0.1144], ["Ga", 0.1667, 0.8333, 0.1144], ["Ga", 0.0, 0.0, 0.1144], ["Ga", 0.1667, 0.3333, 0.1144], ["Ga", 0.3333, 0.6667, 0.1144], ["Ga", 0.3333, 0.1667, 0.1144], ["Ga", 0.5, 0.5, 0.1144], ["Ga", 0.6667, 0.8333, 0.1144], ["Ga", 0.5, 0.0, 0.1144], ["Ga", 0.6667, 0.3333, 0.1144], ["Ga", 0.8333, 0.6667, 0.1144], ["Ga", 0.8333, 0.1667, 0.1144], ["N", 0.1667, 0.6667, 0.1285], ["N", 0.3333, 1.0, 0.1285], ["N", 0.1667, 0.1667, 0.1285], ["N", 0.3333, 0.5, 0.1285], ["N", 0.5, 0.8333, 0.1285], ["N", 0.5, 0.3333, 0.1285], ["N", 0.6667, 0.6667, 0.1285], ["N", 0.8333, 1.0, 0.1285], ["N", 0.6667, 0.1667, 0.1285], ["N", 0.8333, 0.5, 0.1285], ["N", 0.0, 0.8333, 0.1285], ["N", 1.0, 0.3333, 0.1285], ["Ga", 0.1667, 0.6667, 0.1716], ["Ga", 0.3333, 1.0, 0.1716], ["Ga", 0.1667, 0.1667, 0.1716], ["Ga", 0.3333, 0.5, 0.1716], ["Ga", 0.5, 0.8333, 0.1716], ["Ga", 0.5, 0.3333, 0.1716], ["Ga", 0.6667, 0.6667, 0.1716], ["Ga", 0.8333, 1.0, 0.1716], ["Ga", 0.6667, 0.1667, 0.1716], ["Ga", 0.8333, 0.5, 0.1716], ["Ga", 0.0, 0.8333, 0.1716], ["Ga", 1.0, 0.3333, 0.1716], ["N", 0.0, 0.5, 0.1857], ["N", 0.1667, 0.8333, 0.1857], ["N", 0.0, 0.0, 0.1857], ["N", 0.1667, 0.3333, 0.1857], ["N", 0.3333, 0.6667, 0.1857], ["N", 0.3333, 0.1667, 0.1857], ["N", 0.5, 0.5, 0.1857], ["N", 0.6667, 0.8333, 0.1857], ["N", 0.5, 0.0, 0.1857], ["N", 0.6667, 0.3333, 0.1857], ["N", 0.8333, 0.6667, 0.1857], ["N", 0.8333, 0.1667, 0.1857], ["Ga", 0.0, 0.5, 0.2288], ["Ga", 0.1667, 0.8333, 0.2288], ["Ga", 0.0, 0.0, 0.2288], ["Ga", 0.1667, 0.3333, 0.2288], ["Ga", 0.3333, 0.6667, 0.2288], ["Ga", 0.3333, 0.1667, 0.2288], ["Ga", 0.5, 0.5, 0.2288], ["Ga", 0.6667, 0.8333, 0.2288], ["Ga", 0.5, 0.0, 0.2288], ["Ga", 0.6667, 0.3333, 0.2288], ["Ga", 0.8333, 0.6667, 0.2288], ["Ga", 0.8333, 0.1667, 0.2288], ["N", 0.1667, 0.6667, 0.2429], ["N", 0.3333, 1.0, 0.2429], ["N", 0.1667, 0.1667, 0.2429], ["N", 0.3333, 0.5, 0.2429], ["N", 0.5, 0.8333, 0.2429], ["N", 0.5, 0.3333, 0.2429], ["N", 0.6667, 0.6667, 0.2429], ["N", 0.8333, 1.0, 0.2429], ["N", 0.6667, 0.1667, 0.2429], ["N", 0.8333, 0.5, 0.2429], ["N", 0.0, 0.8333, 0.2429], ["N", 1.0, 0.3333, 0.2429], ["H", 0.3333, 1.0, 0.2653], ["H", 0.1667, 0.1667, 0.2653], ["H", 0.3333, 0.5, 0.2653], ["H", 0.5, 0.8333, 0.2653], ["H", 0.6667, 0.6667, 0.2653], ["H", 0.6667, 0.1667, 0.2653], ["H", 0.8333, 0.5, 0.2653], ["H", 0.0, 0.8333, 0.2653], ["H", 1.0, 0.3333, 0.2653], ["Al", 0.1786, 0.9347, 0.7289], ["Al", 0.1696, 0.08, 0.784], ["Al", 0.3755, 0.0347, 0.9454], ["O", 0.2405, 0.5386, 0.7682], ["O", 0.5897, 0.9885, 0.8083], ["O", 0.8492, 0.1948, 0.7573], ["O", 0.9702, 0.8575, 0.7364], ["O", 0.7371, 0.5913, 0.7577], ["O", 0.9656, 0.7525, 0.8629], ["O", 0.1446, 0.5118, 0.8576], ["O", 0.3004, 0.2717, 0.9124], ["O", 0.8723, 0.5682, 0.7093], ["O", 0.5149, 0.5253, 0.6591], ["Al", 0.5506, 0.4355, 0.755], ["Al", 0.7348, 0.0715, 0.7314], ["Al", 0.8405, 0.3141, 0.8846], ["Al", 0.5963, 0.4023, 0.8749], ["O", 0.1546, 0.249, 0.8578], ["O", 0.1114, 0.5257, 0.7081], ["O", 0.0385, 0.9325, 0.8046], ["Al", 0.2625, 0.1917, 0.8776], ["O", 0.4139, 0.6983, 0.716], ["Al", 0.4657, 0.9041, 0.8391], ["In", 0.101, 0.8001, 0.824], ["Al", 0.8336, 0.8395, 0.9451], ["O", 0.6444, 0.9493, 0.9111], ["O", 0.7007, 0.2116, 0.91], ["O", 0.2804, 0.2185, 0.8041], ["Al", 0.4153, 0.351, 0.8216], ["O", 0.4897, 0.5586, 0.7469], ["O", 0.2479, 0.8776, 0.9603], ["O", 0.6974, 0.3681, 0.9586], ["O", 0.3012, 0.1375, 0.9586], ["O", 0.9914, 0.5094, 0.657], ["Al", 0.1106, 0.4253, 0.9407], ["Al", 0.8421, 0.0034, 0.6711], ["Al", 0.6687, 0.6695, 0.6702], ["O", 0.1572, 0.3219, 0.6581], ["O", 0.6566, 0.5551, 0.8529], ["O", 0.1777, 0.9985, 0.8827], ["O", 0.3999, 0.7307, 0.8217], ["Al", 0.5685, 0.0427, 0.8934], ["O", 0.4333, 0.2836, 0.858], ["O", 0.8172, 0.823, 0.9063], ["O", 0.6413, 0.8933, 0.7481], ["O", 0.8038, 0.1286, 0.6547], ["Al", 0.4117, 0.4651, 0.9197], ["O", 0.2296, 0.6122, 0.959], ["O", 0.7089, 0.3427, 0.6583], ["O", 0.3596, 0.0109, 0.7107], ["O", 0.9701, 0.4184, 0.9633], ["Al", 0.1743, 0.4599, 0.6799], ["Al", 0.3195, 0.5328, 0.7369], ["O", 0.3433, 0.167, 0.6586], ["O", 0.7087, 0.1735, 0.7063], ["O", 0.8712, 0.2057, 0.8608], ["O", 0.696, 0.8361, 0.658], ["O", 0.055, 0.355, 0.8064], ["O", 0.52, 0.0186, 0.9605], ["O", 0.8054, 0.6374, 0.6572], ["O", 0.2494, 0.4063, 0.7094], ["O", 0.2946, 0.9073, 0.8427], ["Al", 0.8325, 0.6899, 0.7277], ["O", 0.8593, 0.0688, 0.8098], ["O", 0.0501, 0.1206, 0.7637], ["O", 0.7472, 0.7526, 0.8083], ["O", 0.6045, 0.3089, 0.7618], ["O", 0.2862, 0.6217, 0.6603], ["In", 0.5462, 0.6644, 0.8325], ["Al", 0.9847, 0.1445, 0.8722], ["Al", 0.2808, 0.6783, 0.791], ["Al", 0.2783, 0.9029, 0.8837], ["O", 0.0294, 0.0917, 0.9057], ["O", 0.1342, 0.755, 0.7272], ["Al", 0.7436, 0.2765, 0.7676], ["In", 0.2703, 0.7439, 0.6957], ["Al", 0.6874, 0.1788, 0.6702], ["O", 0.8567, 0.0303, 0.7101], ["O", 0.8619, 0.5679, 0.8153], ["O", 0.2725, 0.0405, 0.7603], ["Al", 0.9621, 0.4642, 0.8007], ["O", 0.2519, 0.4733, 0.9163], ["O", 0.7925, 0.288, 0.8064], ["O", 0.6958, 0.8627, 0.9609], ["O", 0.1342, 0.2891, 0.9591], ["O", 0.5781, 0.448, 0.9101], ["O", 0.5836, 0.0902, 0.7536], ["Al", 0.012, 0.5662, 0.7314], ["O", 0.0143, 0.6722, 0.9708], ["O", 0.7753, 0.4244, 0.8715], ["Al", 0.1511, 0.7117, 0.9452], ["Al", 0.7348, 0.5947, 0.7963], ["O", 0.5186, 0.0497, 0.6571], ["Al", 0.7394, 0.1265, 0.8284], ["Al", 0.4566, 0.1497, 0.7429], ["O", 0.498, 0.6387, 0.8996], ["Al", 0.9665, 0.2, 0.7842], ["O", 0.4121, 0.0394, 0.9077], ["Al", 0.6619, 0.9953, 0.948], ["Al", 0.8168, 0.3066, 0.9422], ["Al", 0.9953, 0.0273, 0.7292], ["Al", 0.5751, 0.7287, 0.7306], ["O", 0.9621, 0.3707, 0.9132], ["O", 0.9339, 0.98, 0.8558], ["O", 0.9155, 0.4592, 0.762], ["O", 0.4914, 0.4851, 0.9576], ["O", 0.7994, 0.1533, 0.9607], ["Al", 0.9836, 0.9072, 0.8842], ["O", 0.4201, 0.8522, 0.8785], ["O", 0.1125, 0.6391, 0.8038], ["Al", 0.1517, 0.1574, 0.938], ["O", 0.4402, 0.2965, 0.7271], ["In", 0.2916, 0.635, 0.8876], ["In", 0.2956, 0.2644, 0.6928], ["Al", 0.1784, 0.401, 0.837], ["Al", 0.65, 0.492, 0.9452], ["Al", 0.6479, 0.8045, 0.8929], ["O", 0.2324, 0.8602, 0.6602], ["O", 0.651, 0.844, 0.8558], ["O", 0.9846, 0.0024, 0.6572], ["Al", 0.8767, 0.9231, 0.8197], ["O", 0.701, 0.7096, 0.7083], ["O", 0.3624, 0.4707, 0.8324], ["Al", 0.3605, 0.0283, 0.6723], ["O", 0.5544, 0.4608, 0.7972], ["O", 0.1488, 0.0679, 0.7103], ["O", 0.5995, 0.0834, 0.8558], ["O", 0.3576, 0.8281, 0.7703], ["O", 0.1795, 0.7432, 0.9066], ["Al", 0.8476, 0.5114, 0.6719], ["Al", 0.5315, 0.9342, 0.7727], ["O", 0.7796, 0.6646, 0.9568], ["O", 0.9971, 0.9819, 0.9584], ["Al", 0.8302, 0.5872, 0.853]]}, "definitions": "The barrier for holes is the channel's valence edge less the insulator's, and that for electrons is the insulator's conduction edge less the channel's. By our own rule, the glass's valence edge passes over one filled level for every 20 anions, which in oxides usually puts it 0.2 to 0.7 eV under the highest, and with nitrogen can put it further. Its conduction edge passes over up to as many empty levels that are spread over fewer than ten atoms.", "run_times": ["r²SCAN and HSE06 on the channel's crystal (4 atoms): 11 s on 16 vCPUs (Intel Xeon).", "melt, quench and vibrations of the glass with PET-MAD, 6 runs (125 atoms): 2,133 to 3,824 s each on 4 vCPUs (AMD EPYC, Intel Xeon).", "r²SCAN relaxation of the glass in the DFT code, 6 runs (125 atoms): 81 to 755 s each on 16 vCPUs (AMD EPYC, Intel Xeon).", "levels of the glass in the DFT code, once with HSE06 and twice with dielectric-dependent PBE0, 6 runs (125 atoms): 150 to 313 s each on 16 vCPUs (AMD EPYC, Intel Xeon).", "melt and quench of the insulator on the channel with PET-MAD, 10 runs (302 atoms): 1,565 to 1,977 s each on 16 vCPUs (AMD EPYC).", "r²SCAN relaxation of the stack in the DFT code, 10 runs (392 atoms): 258 to 489 s each on 16 vCPUs (AMD EPYC, Intel Xeon)."]}